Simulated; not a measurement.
{"formula": "LaRuPtGa2", "space_group": "P4/nmm", "property": "orbital make-up of the electronic states", "method": {"name": "r²SCAN, with Löwdin's projections of the states", "program": "our DFT code", "known_error": "In our tests on 61 crystals, our DFT code and VASP agreed within 0.05 eV on a centre and 1 point on a share nine times in ten, but another choice of orbitals often changes a share by 10 to 60% of itself, and typically moves a centre by 0.1 eV, or by 0.3 for an early metal's d and 0.7 for a metal's p."}, "notes": ["Our DFT code projects the states on free atoms' orbitals, made orthogonal by Löwdin's method, and our own script averages over energy, so counts and shares are approximate.", "A shell's centre is the mean energy of the middle 80% of its filled states, over all its element's atoms, and its marks are the means around their 10% and 90% points. Its count includes its share of the bonds, so a formally empty shell has one too.", "Energies are from the Fermi level, and states are counted down to −12 eV, or −17 for La 5d, Ga 4s and Ga 4p. A shell may have gaps between its marks, so its centre is a mean and needn't be a level. Weight in a distant band can pull a mark far out, and the centre too.", "Densities of states are of both spins, and are converged to about 5%, except beside narrow peaks and in dips. Those at the Fermi level are averaged over about 0.1 eV, so beside a steep edge they take in its tail.", "The rest of the states lies in shells that aren't named, such as most elements' outer s, or in no orbital, as between the atoms. Most metals' empty p shells aren't projected on, so their neighbours' counts and shares take in part of that weight.", "The d shell of La is wide enough to take in part of the neighbours' states, so its weight in the filled states and at the Fermi level can be too high.", "The f shell of La is empty in the free atom, so its count is mixed in from other states, and its weight in the filled states and at the Fermi level depends much on the projection.", "These states are calculated without spin–orbit coupling, which would split Pt 5d."], "values": {"filled_shells": {"La 5d": {"electrons_per_atom": 2.0, "centre_eV": -2.6, "lower_mark_eV": -6.7, "upper_mark_eV": -0.4}, "La 4f": {"electrons_per_atom": 0.2, "centre_eV": -1.56, "lower_mark_eV": -4.2, "upper_mark_eV": -0.2}, "Ru 4d": {"electrons_per_atom": 7.5, "centre_eV": -1.69, "lower_mark_eV": -3.7, "upper_mark_eV": -0.5}, "Pt 5d": {"electrons_per_atom": 9.0, "centre_eV": -3.54, "lower_mark_eV": -5.1, "upper_mark_eV": -2.1}, "Ga 4s": {"electrons_per_atom": 1.2, "centre_eV": -6.68, "lower_mark_eV": -8.7, "upper_mark_eV": -1.9}, "Ga 4p": {"electrons_per_atom": 2.0, "centre_eV": -3.12, "lower_mark_eV": -7.5, "upper_mark_eV": -0.5}}, "states_at_the_fermi_level_per_eV_per_atom": 0.65, "mean_states_per_eV_per_atom_in_ranges_from_the_fermi_level": {"−1.5 to 0 eV": 0.84, "−0.3 to 0 eV": 0.7, "0 to 0.3 eV": 0.47, "0 to 1.5 eV": 0.47}, "shares_at_the_fermi_level_percent": {"Ga 4p": 34, "Ru 4d": 25, "La 5d": 17, "Pt 5d": 9, "Ga 4s": 4, "La 4f": 3, "the rest": 7}, "states_at_the_fermi_level_per_eV_per_atom_of_its_element": {"La 5d": 0.56, "La 4f": 0.098, "Ru 4d": 0.82, "Pt 5d": 0.3, "Ga 4s": 0.06, "Ga 4p": 0.55}}, "structure": {"origin_choice": 2, "cell": {"a": 4.458, "c": 9.732}, "sites": [["La", "2c", 0.25, 0.25, 0.2237], ["Ru", "2a", 0.75, 0.25, 0], ["Pt", "2c", 0.25, 0.25, 0.6243], ["Ga", "2b", 0.75, 0.25, 0.5], ["Ga", "2c", 0.25, 0.25, 0.8848]], "relaxed_in": "r²SCAN", "starting_structure": "a calculated one from the Open Quantum Materials Database"}, "ground_state": {"method": "r²SCAN", "program": "our DFT code", "energy_above_hull_meV_per_atom": 6, "magnetic_order": "none"}, "notes_on_the_results": {"notes": ["Within 1.5 eV of the Fermi level the density of states, per eV and atom and averaged over about 0.1 eV, is highest (1.20) at −1.00 eV. It stays above half of that from −2.58 to +0.03 eV, which reaches beyond those 1.5 eV. Within 1.5 eV of the Fermi level it is lowest (0.37) at +0.40 eV."]}, "run_times": {"this_property": ["Our DFT code, r²SCAN single point with density of states (10 atoms, 256 k-points, 1,575-point k-mesh for the density of states): 23 s on 16 vCPUs (AMD EPYC)."]}}